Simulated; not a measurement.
{"formula": "Sc2Ni6B", "space_group": "R-3m", "property": "electric field gradients and quadrupole couplings", "method": {"name": "r²SCAN", "program": "our DFT code", "known_error": "In our tests on 74 crystals, 83 quadrupole couplings of various elements lay typically 10% from the measured ones, and within 25% four times in five, though small ones can be far off."}, "notes": ["The gradients are for atoms at rest. Vzz is the tensor's principal value of largest size. A coupling is the size of eQVzz/h, for the isotope's tabulated quadrupole moment Q (Stone, IAEA, INDC(NDS)-0833, 2021).", "The gradient at Ni is less sure than the known error says. In our repeats of gradients over 0.3 × 10²¹ V/m² that passed our other checks, our DFT code's and VASP's sizes differed by over a quarter at 17 of 48 sites of Ni and 12 of 44 of Ir, against 4% of all others."], "caution": "Some of these results are doubtful; see the notes after them.", "structure": {"cell": {"a": 5.232, "c": 13.399}, "sites": [["Sc", "6c", 0, 0, 0.2545], ["Ni", "18h", 0.1616, 0.8384, 0.5768], ["B", "3a", 0, 0, 0]], "relaxed_in": "r²SCAN", "starting_structure": "a guess, made by putting other elements into a known structure and scaling its cell"}, "values": {"sites": {"Sc": {"Vzz_1e21_V_per_m2": -0.55, "asymmetry": 0.0, "isotope": "45Sc", "quadrupole_coupling_size_MHz": 2.93, "highest_NQR_line_MHz": 0.628}, "Ni": {"Vzz_1e21_V_per_m2": 1.63, "asymmetry": 0.6, "isotope": "61Ni", "quadrupole_coupling_size_MHz": 6.4, "highest_NQR_line_MHz": 3.39}, "B": {"Vzz_1e21_V_per_m2": -0.26, "asymmetry": 0.0, "Vzz_axis": "along c", "isotope": "11B", "quadrupole_coupling_size_MHz": 0.252, "highest_NQR_line_MHz": 0.126}}}, "ground_state": {"method": "r²SCAN", "program": "our DFT code", "energy_above_hull_meV_per_atom": 0, "magnetic_order": "none"}, "notes_on_the_results": {"notes": ["By Löwdin's projections, B's p orbital along the axis of Vzz holds 1.04 electrons, and the two across it 1.00 each on average. These counts move charge from anions to cations, so they compare only between sites with like neighbours, and to about 0.03 electron. In our tests an imbalance of under 0.2 electron followed the gradient poorly.", "At Sc and Ni, a coarser mesh of k-points may change the gradient by up to a quarter, or by 0.04 × 10²¹ V/m² where it is small."]}, "run_times": {"this_property": ["Our DFT code, r²SCAN single point with electric field gradients, 2 runs (9 atoms): 9 s (12×12×12 k-mesh) and 15 s (16×16×16 k-mesh) on 16 vCPUs (AMD EPYC).", "Our DFT code, r²SCAN single point (9 atoms, 1,024 k-points): 26 s on 4 vCPUs (Intel Xeon).", "Together these used 8.1 vCPU-minutes."]}}